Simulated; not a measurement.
{"formula": "GdLuO3", "space_group": "Pnma", "property": "Raman spectrum", "method": {"name": "harmonic modes at Γ, from force constants by displacements in r²SCAN, and Raman tensors by perturbation theory in PBEsol, with Placzek's formula for a powder's areas at 532 nm and 300 K, off resonance", "program": "The DFT code, with our own scripts for the modes, their symmetries and their areas", "known_error": "In our tests on 11 magnets with a gap, ten of them with a U, half of 62 measured Raman lines were met within 1.2%, and nine in ten within 3.8%."}, "notes": ["Strongest means of largest area. Widths aren't calculated, and a narrow line may stand taller.", "At third order the DFT code takes a magnet only in a GGA without a U, whose gap is usually far too narrow, and the response may then be several times too large. So the lines' areas, the permittivity and any longitudinal frequency are unsettled, and nothing that rests on them counts as a value.", "Only a few kinds of bond are examined in naming a mode's motion, so it may also stretch others.", "Scattering by magnons is left out.", "Wavevectors q are in the reciprocal axes of the conventional cell.", "The remaining notes are on the crystal's structure and ground state.", "The gap in r²SCAN is typically 20 to 30% too narrow, by our tests.", "r²SCAN can choose the wrong magnetic order, or give one to a crystal that really has none."], "caution": "Some of these results are doubtful; see the notes after them.", "structure": {"cell": {"a": 5.905, "b": 8.263, "c": 5.632}, "sites": [["Gd", "4c", 0.0563, 0.25, 0.4805], ["Lu", "4a", 0, 0, 0], ["O", "4c", 0.4319, 0.25, 0.6406], ["O", "8d", 0.191, 0.5742, 0.6874]], "relaxed_in": "r²SCAN", "starting_structure": "a calculated one from the Materials Project"}, "values": {"lines_allowed_by_symmetry": 24, "strongest_line_cm-1": null, "strongest_line_percent_of_area": null, "strongest_line_efficiency_1e-9_per_cm_per_sr": null, "total_efficiency_1e-9_per_cm_per_sr": null, "lines": [{"frequency_cm-1": 79, "symmetry": "B3g", "area_percent_of_strongest": null, "kinetic_energy_and_motion": "Gd 81%, O 19%"}, {"frequency_cm-1": 94, "symmetry": "B1g", "area_percent_of_strongest": null, "kinetic_energy_and_motion": "Gd 63%, O 37%"}, {"frequency_cm-1": 99, "symmetry": "Ag", "area_percent_of_strongest": null, "kinetic_energy_and_motion": "Gd 88%"}, {"frequency_cm-1": 111, "symmetry": "B2g", "area_percent_of_strongest": null, "kinetic_energy_and_motion": "Gd 97%"}, {"frequency_cm-1": 117, "symmetry": "Ag", "area_percent_of_strongest": null, "kinetic_energy_and_motion": "Gd 81%, O 19%"}, {"frequency_cm-1": 152, "symmetry": "B2g", "area_percent_of_strongest": null, "kinetic_energy_and_motion": "Gd 97%"}, {"frequency_cm-1": 182, "symmetry": "B1g", "area_percent_of_strongest": null, "kinetic_energy_and_motion": "O 70%, Gd 30%; stretches Gd–O"}, {"frequency_cm-1": 233, "symmetry": "Ag", "area_percent_of_strongest": null, "kinetic_energy_and_motion": "O 71%, Gd 29%; stretches Gd–O"}, {"frequency_cm-1": 263, "symmetry": "B3g", "area_percent_of_strongest": null, "kinetic_energy_and_motion": "O 81%, Gd 19%; stretches Gd–O"}, {"frequency_cm-1": 287, "symmetry": "B2g", "area_percent_of_strongest": null, "kinetic_energy_and_motion": "O 97%; stretches Gd–O"}, {"frequency_cm-1": 294, "symmetry": "Ag", "area_percent_of_strongest": null, "kinetic_energy_and_motion": "O 99%; stretches Gd–O"}, {"frequency_cm-1": 343, "symmetry": "B2g", "area_percent_of_strongest": null, "kinetic_energy_and_motion": "O 99%"}, {"frequency_cm-1": 382, "symmetry": "B1g", "area_percent_of_strongest": null, "kinetic_energy_and_motion": "O 96%; stretches Gd–O and Lu–O"}, {"frequency_cm-1": 414, "symmetry": "Ag", "area_percent_of_strongest": null, "kinetic_energy_and_motion": "O 99%; stretches Gd–O"}, {"frequency_cm-1": 428, "symmetry": "B3g", "area_percent_of_strongest": null, "kinetic_energy_and_motion": "O 100%; stretches Gd–O"}, {"frequency_cm-1": 435, "symmetry": "B2g", "area_percent_of_strongest": null, "kinetic_energy_and_motion": "O 99%; stretches Gd–O"}, {"frequency_cm-1": 455, "symmetry": "Ag", "area_percent_of_strongest": null, "kinetic_energy_and_motion": "O 100%; stretches Gd–O"}, {"frequency_cm-1": 464, "symmetry": "B3g", "area_percent_of_strongest": null, "kinetic_energy_and_motion": "O 100%; stretches Lu–O"}, {"frequency_cm-1": 514, "symmetry": "B1g", "area_percent_of_strongest": null, "kinetic_energy_and_motion": "O 100%; stretches Lu–O"}, {"frequency_cm-1": 525, "symmetry": "Ag", "area_percent_of_strongest": null, "kinetic_energy_and_motion": "O 100%; stretches Lu–O"}, {"frequency_cm-1": 529, "symmetry": "B2g", "area_percent_of_strongest": null, "kinetic_energy_and_motion": "O 100%; stretches Gd–O"}, {"frequency_cm-1": 571, "symmetry": "B1g", "area_percent_of_strongest": null, "kinetic_energy_and_motion": "O 97%; stretches Lu–O"}, {"frequency_cm-1": 639, "symmetry": "B3g", "area_percent_of_strongest": null, "kinetic_energy_and_motion": "O 100%; stretches Lu–O"}, {"frequency_cm-1": 645, "symmetry": "B2g", "area_percent_of_strongest": null, "kinetic_energy_and_motion": "O 100%; stretches Lu–O"}], "optical_modes_by_where_symmetry_allows_them": {"Raman": "7Ag + 5B1g + 7B2g + 5B3g", "infrared": "9B1u + 7B2u + 9B3u", "neither Raman nor infrared": "8Au"}, "mean_electronic_permittivity_in_PBEsol": null}, "ground_state": {"method": "r²SCAN", "program": "dft", "energy_above_hull_meV_per_atom": 46, "magnetic_order": "antiferromagnetic"}, "notes_on_the_results": {"notes": ["By the unsettled areas, the line of largest area, at 414 cm⁻¹ and of symmetry Ag, has an efficiency of 103 × 10⁻⁹ per cm and steradian, and 18% of the area of all the lines. Together, they have 585 × 10⁻⁹ per cm and steradian.", "The line at 182 cm⁻¹ is 68% as strong as the strongest, so the calculation's error could make them change places.", "In the vibration at 414 cm⁻¹, with the largest move of an atom taken as 0.1 Å, the first-order changes of length include 0.00 to +0.03 Å for Lu–O (2.18 to 2.25 Å long, and changing most at 2.25) and −0.10 to +0.06 Å for Gd–O (2.26 to 2.66 Å long, and changing most at 2.26).", "For the three strongest lines by the unsettled areas, the sites with at least 15% of the kinetic energy are: O1 (94%) in the Ag line at 414 cm⁻¹; O2 (70%) and Gd (30%) in the B1g line at 182 cm⁻¹; O2 (90%) in the B3g line at 428 cm⁻¹. An element's sites are numbered in the structure's order.", "With a least direct gap of only 3.00 eV in PBEsol, the Raman strengths are rough, and in our test a gap of 1.2 eV gave ZnO the wrong strongest line. They grow fast as a gap narrows, so any error in the gap shows in them, and a laser of 2.33 eV that is near the real gap, or above it, gives other strengths, by resonance.", "Its harmonic spectrum, by frozen waves, has a mode of 44i cm⁻¹ at q = (1/2, 0, 1/2), so the crystal may distort at 0 K, and all of this is for the undistorted structure.", "The remaining notes are on the crystal's structure and ground state.", "Another structure of this formula, one built by analogy with a form of GdErO₃, in space group C2, lies 35 meV per atom below the crystal."]}, "run_times": {"this_property": ["r²SCAN finite-difference Γ-point phonons with their ground state (20 atoms, 36 k-points, spin-polarised): 14 min on 16 vCPUs (AMD EPYC).", "PBEsol single point, 2 runs (20 atoms, spin-polarised): 23 s (36 k-points) and 51 s (150 k-points) on 4 vCPUs (AMD EPYC).", "PBEsol DFPT Raman tensors and χ⁽²⁾ with their ground state (20 atoms, 48 k-points, 144-point k-mesh for the field's response in a reduced basis, spin-polarised): 28 min on 16 vCPUs (AMD EPYC).", "PBEsol single point with band energies, 2 runs (20 atoms, 150 k-points, spin-polarised): 24 s (bands at 15 k-points) and 35 s (bands at 72 k-points) on 16 vCPUs (AMD EPYC).", "Together these used 12 vCPU-hours."]}}